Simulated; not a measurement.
{"formula": "CuScSnS4", "space_group": "Imma", "property": "lattice thermal conductivity", "of": {"temperature_K": 300}, "method": {"name": "the phonons' Boltzmann equation with three-phonon, four-phonon and isotope scattering, and wave-like tunnelling between branches, on forces from r²SCAN", "program": "The DFT code, phono3py 4.13 and FourPhonon 1.3, with our own scripts for the force constants", "known_error": "In our test of r²SCAN near 300 K on 44 crystals that are bonded in three dimensions, it lay typically 13% above single crystals' measured values and 50% above polycrystals', and one in ten was off by a factor of 2."}, "notes": ["The crystal is taken as perfectly ordered, and any mixing of its elements on one kind of site, as in a solid solution, would usually lower the conductivity, and greatly if their masses differ widely.", "The conductivity is a mean over directions, for the perfect lattice as it is at 0 K, whether or not that survives to this temperature.", "The force constants were fitted to the forces in 100 randomly displaced supercells, without the long-range forces of Born charges, for which the crystal's gap in r²SCAN is too narrow.", "The strongest bonds set the cubic forces' share, which says little of a loosely held atom.", "The carriers' medians are weighted by the heat that each mode carries, and that of the free path needn't be the product of the other two. These medians follow whichever modes still carry the heat, so more scattering can raise them.", "Branches are counted from the lowest at each wavevector.", "The phonons' mesh has 630 wavevectors, and a listed mode's share of the heat is that of all its equivalent wavevectors together. The modes nearest Γ also stand for the longer waves that the mesh misses, so their shares, and those of the lowest frequencies, depend on the mesh.", "Tunnelling between branches is in the conductivity, and is left out of the shares of the heat and of the medians.", "An element's sites are numbered in the order in which the structure lists them.", "Wavevectors q are in the reciprocal axes of the conventional cell.", "The values leave out spin–orbit coupling.", "The remaining notes are on the crystal's structure and ground state.", "r²SCAN puts Cu's and Ag's filled d levels too high, so such a compound's gap is typically 0.6 to 1.1 eV too narrow, and can close."], "structure": {"cell": {"a": 7.334, "b": 7.448, "c": 10.45}, "sites": [["Cu", "4e", 0, 0.25, 0.6342], ["Sc", "4c", 0.25, 0.25, 0.25], ["Sn", "4a", 0, 0, 0], ["S", "8h", 0, 0.0084, 0.2461], ["S", "8i", 0.2463, 0.25, 0.0006]], "relaxed_in": "r²SCAN", "starting_structure": "a calculated one from the Alexandria database"}, "values": {"conductivity_W_per_m_K": 4.6, "conductivity_by_axis_W_per_m_K": {"a": 4.6, "b": 4.9, "c": 4.4}, "isotopically_pure_conductivity_W_per_m_K": 4.7, "conductivity_in_100_nm_grains_W_per_m_K": 2.4, "conductivity_by_axis_within_one_100_nm_grain_W_per_m_K": {"a": 2.6, "b": 2.5, "c": 2.1}, "frequency_below_which_heat_is_carried_in_100_nm_grains_cm-1": {"50%": 54, "90%": 167}, "percent_of_heat_by_the_lowest_three_branches_in_100_nm_grains": 71, "lattice_thermal_diffusivity_mm2_per_s": 2.5, "isochoric_heat_capacity_MJ_per_m3_K": 1.85, "heat_carriers": {"median_free_path_nm": 120, "median_speed_km_per_s": 2.7, "median_lifetime_ps": 32, "percent_of_heat_capacity_that_carries_half_the_heat": 0.32}, "frequency_below_which_heat_is_carried_cm-1": {"50%": 39, "90%": 105}, "percent_of_heat_by_frequency_cm-1": {"0 to 20": 9, "20 to 40": 42, "40 to 60": 28, "60 to 80": 7, "80 to 100": 3, "100 to 120": 3, "120 to 140": 2, "140 to 160": 1, "160 to 180": 0, "over 180": 5}, "percent_of_heat_by_branch": {"1": 29, "2": 37, "3": 18, "4": 1, "5": 1, "6": 1, "7 to 42": 12}, "modes_that_carry_the_most_heat": [{"branch": 2, "at": "q = (0, 1/7, 0)", "equivalent_wavevectors": 2, "frequency_cm-1": 21, "speed_km_per_s": 3.2, "lifetime_ps": 200, "percent_of_heat": 4.3}, {"branch": 2, "at": "q = (0, 0, 1/5)", "equivalent_wavevectors": 2, "frequency_cm-1": 21, "speed_km_per_s": 3.2, "lifetime_ps": 200, "percent_of_heat": 4.2}, {"branch": 2, "at": "q = (1/9, 0, 0)", "equivalent_wavevectors": 2, "frequency_cm-1": 16, "speed_km_per_s": 3.1, "lifetime_ps": 230, "percent_of_heat": 3.4}, {"branch": 3, "at": "q = (0, 1/7, 0)", "equivalent_wavevectors": 2, "frequency_cm-1": 37, "speed_km_per_s": 5.7, "lifetime_ps": 45, "percent_of_heat": 3.1}, {"branch": 2, "at": "q = (1/9, 0, 1/5)", "equivalent_wavevectors": 4, "frequency_cm-1": 24, "speed_km_per_s": 2.9, "lifetime_ps": 110, "percent_of_heat": 3.0}, {"branch": 1, "at": "q = (1/9, 1/7, 0)", "equivalent_wavevectors": 4, "frequency_cm-1": 26, "speed_km_per_s": 3.0, "lifetime_ps": 98, "percent_of_heat": 2.9}, {"branch": 3, "at": "q = (0, 0, 1/5)", "equivalent_wavevectors": 2, "frequency_cm-1": 33, "speed_km_per_s": 5.1, "lifetime_ps": 45, "percent_of_heat": 2.5}, {"branch": 2, "at": "q = (1/9, 1/7, 1/5)", "equivalent_wavevectors": 8, "frequency_cm-1": 33, "speed_km_per_s": 3.0, "lifetime_ps": 43, "percent_of_heat": 2.4}], "heat_capacity_weighted_anharmonic_linewidth_percent_of_frequency": 2.9, "cubic_forces_at_classical_thermal_displacements_percent_of_harmonic": 20, "four_phonon_percent_of_heat_carrying_phonons_scattering": 9, "tunnelling_percent_of_conductivity": 6}, "ground_state": {"method": "r²SCAN", "program": "dft", "energy_above_hull_meV_per_atom": 3, "magnetic_order": "none"}, "notes_on_the_results": {"notes": ["The conductivity would be 10% higher without four-phonon scattering, and unchanged in the relaxation-time approximation.", "Our own correction for the longest sound waves, which phono3py's mesh samples poorly, gives 18% of the conductivity.", "The grains' walls are taken to scatter every phonon. The conductivity in grains includes 0.26 W/(m K) of tunnelling, which was calculated again with the walls' scattering added to the modes' widths. The values by axis within one grain include tunnelling.", "Tunnelling isn't calculated again for the mean values without four-phonon scattering and with one isotope of each element, but is held at 0.26 W/(m K).", "By the fitted force constants, the lowest optical mode at Γ is 65 cm⁻¹, with 68% of its kinetic energy on Sn, 19% on S (18% on S1) and 13% on Sc; and the lowest mode of the waves that double the cell, at q = (1/2, 0, 1/2), is 54 cm⁻¹, moving the atoms mostly along b, with 66% of its kinetic energy on Sn and 24% on S (18% on S2). A mode can be low because its atoms are heavy, so these shares needn't show which atom is held most loosely.", "A separate calculation of its harmonic spectrum, by frozen waves, found no imaginary mode at its own wavevectors."]}, "run_times": {"this_property": ["Drawing of randomly displaced supercells: 2 s on 4 vCPUs (AMD EPYC).", "r²SCAN single point, 104 runs: from 18 s (42 atoms, 24 k-points) to 77 s (70 atoms, 36 k-points) on 16 vCPUs (AMD EPYC), summing to 66 min.", "phono3py and FourPhonon, phonon Boltzmann transport with three-phonon scattering and randomly sampled four-phonon processes, after a fit of force constants to given forces (14 atoms, 630 three-phonon q-points): 4.5 min on 16 vCPUs (AMD EPYC).", "Together these used 19 vCPU-hours."]}}